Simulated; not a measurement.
{"formula": "KP", "space_group": "P2_12_12_1", "property": "vacancy", "of": {"defect": "K vacancy", "site": ["K", "4a", 0.1697, 0.3409, 0.7782], "charge": 0}, "method": {"name": "r²SCAN+rVV10 supercell, relaxed in a fixed cell", "program": "dft", "known_error": "In 25 pure metals the vacancy's energy was 0.3 eV from the measured one on average and up to 1.1 eV off, and five vacancies other than O's in compounds with a gap were 0.2 to 1.1 eV too low; no alloy or metallic compound was checked, and of magnetic compounds only two oxides, whose O vacancies were 0.3 and 0.9 eV too high."}, "notes": ["It is in a supercell of 64 atoms that repeats every 12.9 Å.", "In the compound the chemical potential of K is at most its element's, and wherever it is lower, the vacancy costs less by as much.", "This functional tends to spread holes that may really be localised, with a distortion and a deep level, and no starting structure was made to localise a single one.", "Only the neutral defect was calculated, though in a crystal with a gap a charged one may cost less.", "An element's sites are numbered in the order in which the structure lists them.", "The remaining notes are on the crystal's structure and ground state.", "The gap in r²SCAN+rVV10 is typically 20 to 30% too narrow, by our tests."], "caution": "The crystal's structure or ground state is in some doubt; see the notes after the results.", "values": {"formation_energy_with_its_atom_put_in_its_element_eV": 1.59, "the_same_with_no_atom_moved_eV": 1.88, "element_as": "bcc K (space group Im-3m)", "change_of_net_moment_muB": null}, "structure": {"cell": {"a": 6.002, "b": 6.465, "c": 11.217}, "sites": [["K", "4a", 0.0995, 0.1185, 0.4146], ["K", "4a", 0.1697, 0.3409, 0.7782], ["P", "4a", 0.0932, 0.5796, 0.5278], ["P", "4a", 0.1705, 0.186, 0.1032]], "relaxed_in": "r²SCAN+rVV10", "starting_structure": "a measured one from the Crystallography Open Database"}, "ground_state": {"method": "r²SCAN+rVV10", "program": "dft", "energy_above_hull_meV_per_atom": 0, "magnetic_order": "none"}, "notes_on_the_results": {"notes": ["Of the sites that DFT relaxed, the cheapest is K2.", "Relaxing moves the nearest atoms: 7 P by 0.03 Å outwards on average; 2 K by 0.24 to 0.44 Å inwards.", "It has no moment in this cell, where both spins share an odd number of electrons equally, though a lone vacancy would have at least one unpaired. The crystal's gap in r²SCAN+rVV10 is 1.37 eV, and the vacancy leaves 1.0 holes in the valence band or near it. Electrons or holes crowd the band of so small a cell, and an estimate of that, 0.06 eV, has been taken off the energy.", "A learned potential (PET-OMat) gave DFT its first guesses, and found no other low minimum by pushing the atoms around this vacancy. From the undistorted crystal, DFT reached the same energy. Also relaxed: K1, 0.08 eV higher (its largest move is K's 0.63 Å).", "The remaining notes are on the crystal's structure and ground state.", "Only estimates put some other structures of this formula higher, so one may still be lower. They rest partly on stored DFT results in the DFT code's r²SCAN, shifted by a fit to the scale of the DFT code's r²SCAN+rVV10, and partly on a structure that a learned potential relaxed, and DFT didn't."]}, "run_times": {"this_property": ["The learned potential PET-OMat, relaxations of a supercell with a vacancy (63 atoms, 2 defect positions): 28 s on 16 vCPUs (Intel Xeon).", "r²SCAN+rVV10 relaxation in a fixed cell, 5 runs (4 k-points): from 18 s (63 atoms, 4 steps) to 22 s (63 atoms, 6 steps) on 16 vCPUs (AMD EPYC), summing to 1.7 min.", "r²SCAN+rVV10 single point, 13 runs: from 7 s (16 atoms, 108 k-points) to 64 s (63 atoms, 3×3×3 k-mesh) on 16 vCPUs, summing to 6.8 min.", "r²SCAN+rVV10 single point (16 atoms, 16 k-points): 12 s on 4 vCPUs (AMD EPYC).", "Together these used 2.4 vCPU-hours.", "Its runs, timed or not, include those on the perfect crystal, but not any shared ones behind its element's energy."]}}